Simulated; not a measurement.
{"formula": "Cs4CdZnPb2", "space_group": "C2/m", "property": "refractive index and optical absorption", "method": {"name": "r²SCAN with spin–orbit coupling, by independent particles, with the shift that would give HSE06's gap without the coupling, and without excitons, local fields or phonons", "program": "dft", "known_error": "In our tests it missed 15 measured gaps of compounds of Tl, Pb or Bi by 0.4 eV on average, mostly too low, and eight refractive indices were 4% too high."}, "notes": ["Each transition is smeared by 0.1 eV, which limits how well an onset is placed."], "caution": "The crystal's structure or ground state is in some doubt; see the notes after the results.", "structure": {"cell": {"a": 8.584, "b": 12.17, "c": 7.157, "beta": 90.65}, "sites": [["Cs", "8j", 0.1568, 0.3335, 0.7496], ["Cd", "2a", 0, 0, 0], ["Zn", "2c", 0, 0, 0.5], ["Pb", "4i", 0.2424, 0, 0.7364]], "relaxed_in": "r²SCAN", "starting_structure": "a calculated one from the Open Quantum Materials Database"}, "values": {"refractive_index_at_long_wavelengths": 3.37, "electronic_permittivity": 11.4, "refractive_index_at_589_nm": 2.6, "refractive_index_at_589_nm_by_polarisation": {"at 14° from c": 2.56, "at 15° from a": 2.94, "along b": 2.47}, "birefringence_at_long_wavelengths": 0.83, "birefringence_at_589_nm": 0.467, "abbe_number": null, "onset_of_direct_absorption_at_1_per_μm_eV": 0.87, "onset_above_band_gap_eV": 0.24, "onset_of_direct_absorption_at_10_per_μm_eV": 1.23, "direct_absorption_at_589_nm_per_μm": 52, "efficiency_of_an_ideal_solar_cell_0.5_μm_thick_by_direct_absorption_percent": 17.9}, "ground_state": {"method": "r²SCAN", "program": "dft", "energy_above_hull_meV_per_atom": 2, "magnetic_order": "none"}, "notes_on_the_results": {"notes": ["Every transition is moved up by 0.01 eV, which without the coupling would make the least direct gap 0.64 eV, as in HSE06. The coupling widens r²SCAN's least direct gap by 0.08 eV, to 0.71 eV, which the shift makes 0.72 eV. It narrows r²SCAN's band gap by 0.01 eV, and the same change turns the 0.64 eV in HSE06 into 0.63 eV.", "Some polarisation reaches 1 per μm at 0.72 eV, and at 1.02 eV all of them do, a spread of 0.30 eV. The first polarisation lies along b and the last at 13° from a, 90° apart.", "Up to 8 eV, the mean ε₂, smoothed by 0.1 eV, has a peak of 18 at 1.8 eV.", "Light of 589 nm lies above the direct gap, so the index there is the real part of a complex one, which we haven't tested and which can change fast with the wavelength. The mean index doesn't rise from 656 nm to 486, where it is 3.48 and 1.98, so it has no Abbe number.", "Sunlight (AM1.5G) offers 61.4 mA/cm² above the band gap of 0.63 eV, of which a film 500 nm thick on a mirror, with no reflection at its front, absorbs 55.1 by direct transitions. With only the radiative loss of a perfect absorber with that gap, a film's efficiency would be 17.9%.", "Without the coupling, by the same functional and shift, absorption would reach 1 per μm at 0.90 eV, which is 0.26 eV above its band gap of 0.64 eV; the spread between polarisations would be 0.49 eV; at 589 nm the absorption would be 66 per μm and the index 3.24; a film's efficiency would be 18.3%.", "The onsets share the error of HSE06's gap. In our tests on 27 semiconductors to which it gave under 1 eV, HSE06 missed the measured gap by 0.2 eV on average.", "The remaining notes are on the crystal's structure and ground state.", "Spin–orbit coupling narrows the gap in r²SCAN little, if at all. In our tests on such compounds of Pb, Bi or Po, that gap was typically 20 to 30% narrower than HSE06's, which may itself be too wide."]}, "run_times": {"this_property": ["r²SCAN single point, 2 runs (8 atoms): 9 s (24 k-points) and 24 s (120 k-points) on 4 vCPUs (Intel Xeon).", "HSE06 single point with band energies (8 atoms, 48 k-points, bands at 8 k-points): 45 s on 16 vCPUs (Intel Xeon).", "r²SCAN+SOC single point with band energies (8 atoms, 48 k-points, with a search for the band edges over many further k-points): 23 s on 16 vCPUs (Intel Xeon).", "r²SCAN+SOC ground state and band symmetries (8 atoms, 4×4×4 k-mesh): 51 s on 16 vCPUs (Intel Xeon).", "r²SCAN+SOC single point with independent-particle optics (8 atoms, 90 k-points, 720-point k-mesh for the optics, 220 bands): 5.5 min on 16 vCPUs (Intel Xeon).", "r²SCAN single point with independent-particle optics (8 atoms, 90 k-points, 720-point k-mesh for the optics, 110 bands): 82 s on 16 vCPUs (Intel Xeon).", "r²SCAN single point with independent-particle optics (8 atoms, 96 k-points, 48-point k-mesh for the optics, 110 bands, k·p interpolation between the k-points): 96 s on 4 vCPUs (Intel Xeon).", "Together these used 2.5 vCPU-hours."]}}